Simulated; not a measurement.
{"formula": "Ba2FeSe3", "space_group": "Pnma", "property": "band gap", "method": {"name": "HSE06, without phonons or spin–orbit coupling", "program": "dft", "known_error": "In our tests on 44 magnetic insulators of 3d metals, HSE06 missed the measured gap, mostly an edge of absorption, by 0.7 eV on average, and was usually too wide."}, "notes": ["Whether the gap is direct is judged in the zone of the magnetic cell, which is twice as large as the crystal's primitive cell and folds its bands.", "HSE06 can open a false gap in a magnetic chalcogenide, pnictide or intermetallic compound of V, Cr, Fe, Co or Ni that is really a metal, or make a real gap far too wide: in one of our tests three times the measured one.", "The remaining notes are on the crystal's structure and ground state.", "r²SCAN's large moments can open a gap in a chalcogenide or pnictide of Fe, Co or Ni that is really a metal, as FeSe is, though a real gap may also be over twice as wide.", "r²SCAN+rVV10 can choose the wrong magnetic order, or give one to a crystal that really has none."], "values": {"band_gap_eV": 2.46, "gap_type": "direct", "least_direct_gap_eV": 2.46}, "structure": {"cell": {"a": 12.573, "b": 4.394, "c": 12.773}, "sites": [["Ba", "4c", 0.0108, 0.25, 0.1754], ["Ba", "4c", 0.1758, 0.25, 0.5198], ["Fe", "4c", 0.2561, 0.25, 0.802], ["Se", "4c", 0.1327, 0.25, 0.9478], ["Se", "4c", 0.2733, 0.25, 0.2127], ["Se", "4c", 0.4419, 0.25, 0.8613]], "relaxed_in": "r²SCAN+rVV10", "starting_structure": "a calculated one from the Open Quantum Materials Database"}, "ground_state": {"method": "r²SCAN+rVV10", "program": "dft", "energy_above_hull_meV_per_atom": 15, "band_gap_eV": 0.77, "magnetic_order": "antiferromagnetic"}, "notes_on_the_results": {"notes": ["The remaining notes are on the crystal's structure and ground state.", "An estimate puts this formula's other structure higher. It rests on a stored DFT result in the DFT code's r²SCAN, shifted by a fit to the scale of the DFT code's r²SCAN+rVV10. Only the shift depends on a structure that a learned potential relaxed."]}, "run_times": {"this_property": ["HSE06 single point with band energies (48 atoms, 4 k-points, bands at 3 k-points, spin-polarised): 3.5 min on 32 vCPUs (Intel Xeon)."]}}